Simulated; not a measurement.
{"formula": "GdTe3", "space_group": "Cmcm", "property": "Mössbauer parameters", "of": {"nucleus": "155Gd"}, "method": {"name": "r²SCAN+rVV10", "program": "dft", "known_error": "In our tests its isomer shifts missed 17 measured ones by 0.02 mm/s on average, of a range of 0.7."}, "notes": ["The parameters are for atoms at rest. Velocities are for the γ ray of 86.5 keV. The coupling is eQVzz, for the ground level's tabulated quadrupole moment Q of +1270 mb (Stone, IAEA, INDC(NDS)-0833, 2021).", "The isomer shift is against a source in SmPd₃, from the density at the nucleus by a straight line that is fitted to the measured shifts of 17 sites. Thirteen of those sites are in closely related silicides, and none is in an oxide. In our tests on three metals, Vzz was 0.4 to 1.6 times the measured one.", "Spin–orbit coupling is left out, which can move the gradients at and beside Gd and Te. In our tests it moved some heavy elements' by next to nothing, and Bi's in Bi₂Se₃ by over half.", "The gradients are those of the magnetic state, whose order, uneven filling of the orbitals or slight distortion can give a site a gradient or an asymmetry that the structure's symmetry forbids."], "caution": "Some of these results are doubtful; see the notes after them.", "structure": {"cell": {"a": 4.293, "b": 25.854, "c": 4.368}, "sites": [["Gd", "4c", 0, 0.17, 0.25], ["Te", "4c", 0, 0.2946, 0.25], ["Te", "4c", 0, 0.5725, 0.25], ["Te", "4c", 0, 0.9273, 0.25]], "relaxed_in": "r²SCAN+rVV10", "starting_structure": "a calculated one from the Open Quantum Materials Database"}, "values": {"sites": {"Gd": {"isomer_shift_mm_per_s": 0.65, "quadrupole_coupling_mm_per_s": 0.16, "Vzz_1e21_V_per_m2": 0.36, "asymmetry": 0.43, "Vzz_axis": "along c"}}}, "ground_state": {"method": "r²SCAN+rVV10", "program": "dft", "energy_above_hull_meV_per_atom": 0, "magnetic_order": "antiferromagnetic"}, "notes_on_the_results": {"notes": ["At Gd, a coarser mesh of k-points changes the quadrupole coupling by 0.02 mm/s.", "No hyperfine field is given, since in our tests at Eu and Gd its contact part was 3 to 8 times the whole measured field.", "The remaining notes are on the crystal's structure and ground state.", "r²SCAN+rVV10 can choose the wrong magnetic order in a metal."]}, "run_times": {"this_property": ["r²SCAN+rVV10 single point with electric field gradients, 2 runs (16 atoms, spin-polarised): 88 s (180 k-points) and 2.4 min (384 k-points) on 16 vCPUs (AMD EPYC)."]}}